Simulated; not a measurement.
{"material": "amorphous Fe₆₈B₁₂Nb₁₂Co₈", "nominal_atomic_percent": {"B": 12.0, "Co": 8.0, "Fe": 68.0, "Nb": 12.0}, "how_its_cells_were_made": "The learned potential PET-OMat-S 1.0 cooled 4 melts of about 100 atoms (starting temperature 3000 to 3500 K) at 83 to 95 K/ps, with its pressure corrected to DFT's, to 45% of their starting temperature, and then to 300 K in a few ps. VASP, in r²SCAN at one k-point, with collinear spin from a ferromagnetic start, then relaxed each glass's atoms and volume at 0 K. So fast a quench leaves more disorder than a real glass has, and the composition may really crystallise or unmix.", "cell": "Number 3 of 4. One cell's values scatter about the glass's.", "atoms_in_the_cell": {"B": 12, "Co": 8, "Fe": 68, "Nb": 12}, "structure": {"method": "A learned potential's quench, relaxed in r²SCAN by VASP.", "cubic_cell_side_angstrom": 10.568, "positions_angstrom": {"B": [[7.53, 5.6, 4.67], [3.57, 1.77, 0.16], [2.54, 6.35, 10.26], [8.58, 8.56, 0.74], [8.13, 6.17, 3.01], [2.21, 7.73, 6.23], [2.23, 1.12, 4.1], [5.8, 3.66, 3.1], [2.62, 6.1, 6.82], [9.85, 6.31, 6.68], [6.57, 2.78, 10.5], [0.74, 4.18, 1.69]], "Co": [[6.58, 2.01, 3.94], [10.29, 3.08, 9.07], [9.29, 5.55, 8.62], [0.42, 0.78, 9.32], [5.78, 6.33, 8.77], [1.82, 0.5, 0.65], [0.23, 9.01, 1.14], [8.49, 9.37, 5.61]], "Fe": [[5.59, 4.23, 7.5], [1.1, 9.17, 9.54], [10.15, 5.3, 3.26], [2.71, 4.43, 0.73], [8.9, 7.99, 7.54], [9.3, 9.53, 9.62], [7.18, 4.7, 9.53], [1.32, 2.82, 4.87], [0.09, 2.36, 0.79], [7.28, 6.69, 0.96], [1.88, 9.73, 7.2], [1.0, 5.97, 5.45], [8.48, 0.52, 3.86], [3.2, 5.06, 8.67], [4.81, 8.64, 3.52], [4.12, 8.78, 5.91], [3.1, 0.15, 9.26], [9.95, 10.41, 7.43], [5.29, 9.09, 9.61], [9.18, 0.11, 1.53], [0.73, 0.6, 2.82], [9.51, 7.37, 2.15], [5.58, 4.74, 4.91], [5.03, 2.27, 1.63], [2.99, 8.42, 0.15], [2.15, 9.44, 4.76], [4.16, 10.5, 1.11], [6.32, 4.36, 1.24], [5.38, 2.14, 6.05], [4.11, 0.38, 3.59], [2.28, 2.41, 2.17], [1.87, 4.71, 3.35], [1.0, 6.4, 1.3], [2.05, 2.71, 9.72], [9.86, 2.42, 6.27], [5.5, 1.03, 10.02], [5.9, 6.25, 2.93], [4.76, 10.52, 7.57], [6.47, 2.26, 8.26], [3.86, 2.32, 8.13], [8.43, 3.56, 7.76], [7.11, 9.93, 0.36], [4.75, 3.64, 9.95], [6.25, 0.18, 2.41], [9.07, 7.09, 4.84], [9.73, 7.08, 10.28], [0.76, 4.95, 10.02], [3.31, 6.7, 1.94], [7.95, 1.15, 6.25], [7.72, 4.21, 3.23], [5.32, 8.27, 1.28], [0.19, 8.36, 5.97], [6.33, 7.36, 5.08], [0.37, 0.47, 5.3], [4.11, 4.62, 2.63], [6.14, 8.25, 7.28], [1.01, 7.3, 3.59], [7.51, 5.93, 6.86], [4.76, 6.29, 6.69], [3.19, 0.97, 5.93], [7.46, 3.47, 5.62], [1.42, 1.74, 7.42], [3.96, 2.67, 3.97], [4.74, 6.11, 0.19], [7.64, 2.13, 1.66], [10.15, 9.26, 3.71], [7.54, 7.71, 9.4], [9.46, 4.67, 5.43]], "Nb": [[8.48, 1.6, 9.81], [0.81, 4.38, 7.33], [9.11, 4.63, 0.89], [9.77, 2.72, 3.33], [3.54, 7.88, 8.37], [3.29, 3.98, 6.05], [2.4, 9.06, 2.4], [6.13, 10.23, 5.21], [7.52, 8.63, 3.0], [3.51, 6.61, 4.53], [0.95, 7.02, 8.24], [7.28, 10.23, 8.19]]}}, "density": {"method": "The volume that VASP's r²SCAN gave after the learned potential's quench.", "known_error": "Against 31 measured amorphous metals it was 3% high on average, and its root-mean-square error in a change was 9%.", "g_per_cm3": 7.76}}